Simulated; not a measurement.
{"material": "amorphous SiO₂/largely crystalline HfO₂ with an oxide layer of 75% Sr and 25% Tc", "family": "dipole layers between amorphous silica and largely crystalline hafnia", "design": {"dopant": "Tc", "codopant": "Sr", "share": 75}, "added_cations_1e14_per_cm2": {"Sr": 5.44, "Tc": 1.81}, "method": "Learned potentials made this structure. NEP89 quenched the two films, and PET-MAD relaxed them, and then, with every mass set to 25 u, melted the middle of the stack at 5000 K, held it at 3200 K for 4.5 ps, cooled it to 1400 K in 9 ps and then to 100 K, and relaxed it. r²SCAN at 500 eV (PAW, Γ point, dipole correction) then relaxed it for up to 12 steps, towards 0.12 eV/Å. Atoms tagged 0 stayed where the potentials put them, and those tagged 2 moved as one body. The undoped stacks' and crystalline oxides' values were calculated beforehand in the DFT code, with the same PAW files. A threshold shift is the vacuum step of a blank, which is the same stack with a layer of HfO₂, less this stack's. In trials with Tc alone, no chain of bonds joined the silica to the hafnia in 8 of 11 cells. The shift of such a cell is that of two separate faces with the oxide between them, and not of a bonded gate stack.", "check_against_measurements": "This method missed its check: for six elements, differences between mean shifts were 0.32 V off, where 0.25 was allowed and predicting no change gives 0.44. That supports a large change's direction, and not its size. The other quantities are unchecked. Measured with Sr alone, in other stacks: the most negative of five caps of unknown dose (Kirsch et al., Applied Physics Letters, 2008), whose shifts were 0.25 to 0.6 V in size (Sivasubramani et al., VLSI Symposium 2007). No measured shift was compared for Tc.", "limits": "There is no silicon channel, gate metal or fixed charge, and the layer was put at the interface by hand. The potentials have no explicit long-range electrostatics. PET-MAD's energies favour large dipoles more than r²SCAN's do, so it probably exaggerates differences between layers. The slab's free faces can set its gap. The melt's height is fixed by an assumed volume for each oxide, which the added thickness mostly repeats.", "note": "This is one small glass. Its step scatters from glass to glass by 0.6 to 1.2 V, depending on the layer, so only the mean of many is a prediction. A state's shares are as the DFT code divides it among the atoms, and another division would give other shares.", "zero_of_the_shifts": "The blank only adds HfO₂ to HfO₂, which should shift nothing, yet its vacuum step lies 0.26 ± 0.05 V from that of the stack with no layer, for an unknown cause. So the zero of these shifts is unsure by about that much, and those from the blank were mostly more negative than the measured ones.", "threshold_shift_of_all_cells_V": {"mean": -0.883, "standard_error": 0.09, "cells": 110, "mean_from_the_stack_with_no_layer": -0.602}, "left_out_of_the_mean_because": "the gap was under 0.2 eV", "r2SCAN": {"vacuum_step_hafnia_less_silica_eV": 1.937, "slab_gap_eV": 0.02, "highest_filled_state_shares": {"O": 0.94, "Si": 0.0, "Hf": 0.05, "Sr": 0.0, "Tc": 0.01}, "lowest_empty_state_shares": {"O": 0.45, "Si": 0.01, "Hf": 0.02, "Sr": 0.0, "Tc": 0.52}, "threshold_shift_V": -2.391, "largest_force_left_eV_per_angstrom": 1.083, "dopants": {"Sr": {"effective_coordination_number": 4.97, "oxygen_bond_angstrom": 2.492, "share_of_its_oxygens_on_Si": 0.42, "share_of_its_oxygens_on_Hf": 0.5}, "Tc": {"effective_coordination_number": 4.39, "oxygen_bond_angstrom": 1.784, "share_of_its_oxygens_on_Si": 0.2, "share_of_its_oxygens_on_Hf": 0.5}}, "Si_O_Si_bridges": 44, "oxygens_on_one_Si": 8, "O_O_bonds": 0}, "structure_from_the_learned_potentials": {"cell_angstrom": [10.5, 10.5, 30.0], "elements": "O O Si Si Si O O O Si O O Si O O Si O Si O Si Si O O O O O Si O Si O O O O Si O Si Si O O Si O O O O Si O O O O O O Si O O Si O O O O O O Si O Si O Si Si O O O Si Si O O O O O O O Hf O O Hf O Hf O Hf Hf O Hf O Hf Hf O O Hf O O O Hf O O O O O O Hf O O Hf O O Hf O O Hf O Hf O Hf O Hf Hf Hf O Hf O Hf O O O Hf O O O O O O O O O Hf O O Hf Sr Sr O Sr O Sr O O Tc O O O Sr O O O O O Tc Sr O", "tags": "111000111001100110111010000111100000001000100111101011110011111010111000221111211121221112211211222122211221112111112111122122111212121122111112111111111111111111111", "positions_angstrom": [[5.383, 8.857, 10.76], [9.3, 0.106, 13.198], [0.667, 6.04, 11.044], [5.177, 0.056, 6.884], [10.236, 8.836, 7.27], [8.065, 0.122, 8.584], [9.755, 0.64, 10.605], [1.639, 6.578, 12.171], [5.265, 1.0, 12.619], [1.141, 4.42, 7.664], [4.697, 5.555, 5.704], [1.415, 3.126, 11.779], [6.357, 0.321, 13.511], [2.021, 5.082, 5.299], [1.091, 3.98, 6.098], [3.277, 6.257, 14.344], [5.574, 7.624, 11.835], [6.965, 6.523, 6.847], [9.082, 9.981, 9.702], [4.633, 4.019, 9.271], [1.125, 6.322, 9.49], [5.476, 10.496, 8.447], [8.135, 6.755, 9.211], [4.266, 1.364, 6.485], [8.49, 2.088, 6.855], [3.159, 6.142, 5.83], [2.283, 10.496, 5.514], [5.043, 10.279, 10.03], [0.533, 4.402, 11.107], [1.865, 2.286, 10.413], [3.229, 4.819, 9.404], [9.384, 10.019, 6.474], [2.674, 8.983, 6.028], [4.204, 9.258, 6.605], [2.622, 1.268, 6.498], [8.585, 3.684, 6.511], [8.774, 4.814, 7.691], [2.877, 6.382, 7.417], [2.883, 1.494, 9.446], [6.706, 0.15, 6.278], [2.934, 7.616, 5.146], [1.292, 8.655, 6.859], [4.674, 5.066, 17.224], [8.154, 0.487, 7.006], [1.854, 2.555, 5.919], [6.932, 6.851, 11.348], [4.129, 2.491, 9.043], [4.182, 6.81, 11.799], [5.572, 4.096, 10.573], [9.471, 7.399, 7.078], [2.496, 10.136, 13.427], [7.084, 4.106, 5.92], [7.673, 3.368, 12.057], [10.39, 0.6, 12.21], [5.698, 0.896, 11.005], [5.837, 5.11, 13.015], [10.009, 3.853, 5.665], [5.543, 4.683, 8.068], [2.972, 8.596, 13.227], [9.666, 6.637, 11.267], [8.315, 7.311, 10.696], [1.323, 10.387, 12.275], [3.015, 7.009, 12.958], [2.164, 1.002, 8.057], [6.142, 3.804, 12.075], [2.068, 5.464, 8.48], [8.371, 8.924, 10.679], [3.444, 0.102, 10.05], [3.74, 0.564, 12.894], [8.352, 6.4, 7.71], [6.032, 5.204, 6.594], [10.206, 9.215, 8.851], [9.302, 3.48, 23.21], [1.796, 10.341, 22.591], [7.119, 1.057, 20.442], [1.552, 7.899, 18.128], [7.955, 9.105, 21.338], [2.08, 5.261, 20.572], [3.238, 8.741, 23.039], [5.963, 7.711, 13.459], [7.276, 4.01, 20.76], [6.667, 5.472, 17.321], [9.88, 8.825, 24.854], [5.843, 3.934, 22.177], [1.826, 1.746, 24.516], [3.007, 1.705, 22.853], [0.169, 6.484, 17.443], [4.803, 5.838, 21.993], [8.3, 8.904, 16.107], [4.056, 3.523, 23.006], [8.613, 1.562, 23.005], [0.417, 0.146, 20.815], [4.693, 3.793, 20.073], [6.737, 4.897, 23.75], [5.887, 0.015, 21.938], [2.067, 10.398, 14.926], [9.692, 7.175, 22.968], [7.139, 7.888, 24.781], [5.864, 6.761, 23.829], [4.616, 1.932, 18.183], [9.807, 10.316, 22.714], [1.431, 3.697, 22.716], [1.907, 8.793, 24.67], [6.604, 2.194, 22.716], [6.725, 7.097, 15.87], [0.553, 7.067, 24.429], [1.65, 6.957, 22.731], [9.882, 1.939, 21.324], [5.249, 7.386, 20.558], [1.909, 1.859, 21.14], [1.819, 5.172, 24.739], [3.112, 1.515, 19.499], [0.479, 8.698, 20.804], [5.117, 1.668, 15.634], [7.76, 9.765, 19.562], [7.193, 3.636, 18.138], [8.646, 5.385, 22.97], [1.885, 5.412, 17.344], [0.655, 3.575, 20.706], [6.779, 0.807, 17.956], [8.632, 5.177, 19.577], [2.95, 5.318, 23.03], [0.438, 3.529, 24.41], [6.672, 4.674, 15.302], [8.309, 8.684, 23.376], [9.822, 1.564, 24.698], [1.648, 7.353, 20.135], [9.716, 5.019, 21.299], [9.568, 0.132, 19.235], [7.306, 10.478, 23.374], [3.313, 4.794, 18.797], [9.843, 5.355, 24.751], [3.973, 10.068, 17.288], [5.323, 8.533, 22.592], [7.267, 6.843, 22.29], [3.287, 8.225, 21.096], [3.868, 6.908, 24.091], [4.234, 0.165, 23.277], [3.861, 6.735, 19.193], [8.769, 5.589, 17.43], [6.151, 2.538, 19.448], [5.714, 9.274, 20.055], [4.49, 1.3, 20.985], [0.614, 10.414, 24.304], [8.009, 1.722, 14.162], [9.064, 1.983, 17.842], [0.102, 2.254, 12.308], [3.907, 3.933, 14.649], [9.017, 0.218, 16.139], [3.538, 7.309, 16.603], [10.041, 7.934, 16.144], [2.468, 3.534, 12.83], [5.357, 0.49, 16.842], [6.247, 9.795, 15.95], [6.687, 6.302, 19.212], [9.913, 3.716, 19.117], [9.079, 3.079, 10.296], [1.786, 0.157, 19.178], [7.93, 8.613, 17.93], [2.066, 3.144, 18.992], [8.467, 6.245, 13.814], [5.278, 2.653, 12.852], [6.87, 6.169, 14.226], [0.928, 9.941, 16.958], [10.224, 6.531, 19.352]]}, "structure_after_r2SCAN": {"cell_angstrom": [10.5, 10.5, 30.0], "elements": "O O Si Si Si O O O Si O O Si O O Si O Si O Si Si O O O O O Si O Si O O O O Si O Si Si O O Si O O O O Si O O O O O O Si O O Si O O O O O O Si O Si O Si Si O O O Si Si O O O O O O O Hf O O Hf O Hf O Hf Hf O Hf O Hf Hf O O Hf O O O Hf O O O O O O Hf O O Hf O O Hf O O Hf O Hf O Hf O Hf Hf Hf O Hf O Hf O O O Hf O O O O O O O O O Hf O O Hf Sr Sr O Sr O Sr O O Tc O O O Sr O O O O O Tc Sr O", "tags": "111000111001100110111010000111100000001000100111101011110011111010111000221111211121221112211211222122211221112111112111122122111212121122111112111111111111111111111", "positions_angstrom": [[5.328, 8.768, 10.474], [9.3, 0.287, 13.239], [0.578, 6.078, 10.938], [5.177, 0.056, 6.884], [10.236, 8.836, 7.27], [8.065, 0.122, 8.584], [9.709, 0.669, 10.597], [1.51, 6.636, 12.072], [5.318, 0.979, 12.783], [1.141, 4.42, 7.664], [4.697, 5.555, 5.704], [1.362, 3.206, 11.682], [6.404, 0.345, 13.748], [2.021, 5.082, 5.299], [1.091, 3.98, 6.098], [3.187, 6.583, 14.148], [5.438, 7.59, 11.586], [6.965, 6.523, 6.847], [9.074, 9.982, 9.708], [4.611, 4.03, 9.259], [1.084, 6.374, 9.405], [5.476, 10.496, 8.447], [8.085, 6.798, 9.179], [4.266, 1.364, 6.485], [8.49, 2.088, 6.855], [3.159, 6.142, 5.83], [2.283, 10.496, 5.514], [5.037, 10.288, 10.035], [0.501, 4.445, 10.946], [1.824, 2.332, 10.349], [3.206, 4.818, 9.406], [9.384, 10.019, 6.474], [2.674, 8.983, 6.028], [4.204, 9.258, 6.605], [2.622, 1.268, 6.498], [8.585, 3.684, 6.511], [8.774, 4.814, 7.691], [2.877, 6.382, 7.417], [2.874, 1.529, 9.439], [6.706, 0.15, 6.278], [2.934, 7.616, 5.146], [1.292, 8.655, 6.859], [3.721, 5.841, 17.029], [8.154, 0.487, 7.006], [1.854, 2.555, 5.919], [6.846, 6.815, 11.264], [4.119, 2.506, 8.997], [4.05, 6.768, 11.522], [5.506, 4.066, 10.572], [9.471, 7.399, 7.078], [2.484, 10.144, 13.331], [7.084, 4.106, 5.92], [7.654, 3.642, 11.995], [10.35, 0.736, 12.192], [5.737, 0.735, 11.158], [5.652, 5.218, 12.953], [10.009, 3.853, 5.665], [5.543, 4.683, 8.068], [2.922, 8.732, 12.672], [9.567, 6.599, 11.22], [8.235, 7.318, 10.68], [1.333, 10.669, 12.258], [2.932, 7.139, 12.689], [2.164, 1.002, 8.057], [6.081, 3.919, 12.091], [2.068, 5.464, 8.48], [8.348, 8.931, 10.682], [3.459, 0.182, 10.091], [3.78, 0.596, 13.039], [8.352, 6.4, 7.71], [6.032, 5.204, 6.594], [10.206, 9.215, 8.851], [8.343, 4.328, 23.08], [0.837, 11.188, 22.461], [6.207, 1.824, 20.394], [0.566, 8.714, 17.985], [7.065, 9.829, 21.196], [1.108, 6.098, 20.4], [2.279, 9.588, 22.91], [5.702, 7.938, 13.16], [6.232, 4.795, 20.602], [5.694, 6.194, 17.308], [8.921, 9.672, 24.725], [4.9, 4.754, 22.098], [0.868, 2.593, 24.386], [2.048, 2.552, 22.723], [-0.826, 7.321, 17.304], [3.836, 6.659, 21.844], [7.456, 9.791, 15.858], [3.097, 4.37, 22.876], [7.654, 2.409, 22.876], [-0.506, 1.016, 20.683], [3.612, 4.51, 19.745], [5.778, 5.744, 23.621], [4.928, 0.853, 21.829], [1.992, 10.045, 14.831], [8.734, 8.022, 22.839], [6.18, 8.735, 24.651], [4.905, 7.608, 23.7], [3.688, 2.575, 17.978], [8.848, 11.163, 22.585], [0.472, 4.544, 22.587], [0.948, 9.64, 24.54], [5.643, 3.039, 22.644], [6.094, 7.657, 15.653], [-0.406, 7.914, 24.3], [0.691, 7.804, 22.601], [8.967, 2.799, 21.214], [4.239, 8.205, 20.431], [0.991, 2.724, 20.994], [0.86, 6.019, 24.609], [2.154, 2.431, 19.337], [-0.452, 9.571, 20.657], [4.152, 2.015, 15.468], [6.85, 10.547, 19.413], [6.179, 4.374, 18.018], [7.687, 6.232, 22.841], [0.868, 6.252, 17.126], [-0.299, 4.422, 20.582], [5.867, 1.518, 17.876], [7.693, 6.023, 19.491], [1.991, 6.165, 22.901], [-0.521, 4.376, 24.281], [5.953, 5.152, 15.381], [7.35, 9.531, 23.246], [8.863, 2.411, 24.568], [0.676, 8.197, 19.993], [8.757, 5.86, 21.186], [8.595, 1.005, 19.18], [6.347, 11.325, 23.244], [2.295, 5.648, 18.616], [8.884, 6.202, 24.621], [3.011, 10.643, 17.386], [4.364, 9.38, 22.463], [6.276, 7.659, 22.114], [2.338, 9.056, 20.958], [2.909, 7.755, 23.961], [3.275, 1.012, 23.148], [2.894, 7.561, 19.012], [7.806, 6.371, 17.361], [5.181, 3.266, 19.365], [4.823, 10.054, 19.914], [3.597, 2.155, 20.808], [-0.345, 11.261, 24.174], [8.023, 2.05, 13.984], [8.127, 2.801, 17.727], [-0.005, 2.404, 12.206], [3.63, 4.296, 14.686], [8.392, 1.028, 15.995], [2.575, 8.024, 16.32], [9.111, 8.693, 15.887], [2.402, 3.618, 12.742], [4.381, 1.035, 16.856], [5.278, 10.228, 16.128], [5.728, 7.109, 19.098], [8.921, 4.544, 19.02], [8.995, 3.163, 10.227], [0.83, 1.067, 18.986], [7.191, 9.493, 17.724], [1.054, 3.99, 18.781], [8.038, 6.459, 14.045], [5.44, 2.643, 12.903], [6.387, 6.51, 14.254], [0.21, 10.646, 16.743], [9.273, 7.366, 19.239]]}, "run_times": ["melt and quench of 2 cells with the learned potential PET-MAD, 64 runs (165 atoms): 2,570 to 5,866 s each on 4 vCPUs (AMD EPYC, Intel Xeon).", "r²SCAN relaxation, 127 runs (165 atoms): 171 to 1,228 s each on 16 vCPUs (AMD EPYC, Intel Xeon).", "HSE06 single point, 4 runs (165 atoms): 699 to 2,235 s each on 16 vCPUs (AMD EPYC, Intel Xeon)."]}